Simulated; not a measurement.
{"formula": "RbCa2Ta3O10", "space_group": "P4/mmm", "property": "refractive index and optical absorption", "method": {"name": "r²SCAN by independent particles, moved to HSE06's gap, without excitons, local fields, phonons or spin–orbit coupling", "program": "dft", "known_error": "In our tests on 54 crystals with direct gaps over 1.2 eV, it missed the refractive index measured below the gap by 3% on average, while Abbe numbers were about a quarter too high, and absorption near the edge was often only half the measured."}, "notes": ["The onsets share the error of HSE06's gap. In our tests on 25 oxides of early transition metals to which it gave 2 to 4 eV, HSE06 missed the measured gap, mostly an edge of absorption, by 0.4 eV on average, and was usually too wide.", "The remaining notes are on the crystal's structure and ground state.", "The gap in r²SCAN is typically 20 to 30% too narrow, by our tests."], "caution": "Some of these results are doubtful; see the notes after them.", "structure": {"cell": {"a": 3.902, "c": 15.117}, "sites": [["Rb", "1a", 0, 0, 0], ["Ca", "2g", 0, 0, 0.3501], ["Ta", "1d", 0.5, 0.5, 0.5], ["Ta", "2h", 0.5, 0.5, 0.219], ["O", "2e", 0, 0.5, 0.5], ["O", "2h", 0.5, 0.5, 0.1014], ["O", "2h", 0.5, 0.5, 0.371], ["O", "4i", 0, 0.5, 0.2472]], "relaxed_in": "r²SCAN", "starting_structure": "a measured one from the Crystallography Open Database"}, "values": {"refractive_index_at_long_wavelengths": 1.94, "electronic_permittivity": 3.75, "refractive_index_at_589_nm": 1.97, "refractive_index_at_589_nm_by_polarisation": {"across c": 1.96, "along c": 2.01}, "birefringence_at_long_wavelengths": 0.055, "birefringence_at_589_nm": 0.054, "abbe_number": 35, "onset_of_direct_absorption_at_1_per_μm_eV": 4.88, "onset_above_band_gap_eV": 1.19, "onset_of_direct_absorption_at_10_per_μm_eV": 5.75, "direct_absorption_at_589_nm_per_μm": 0, "efficiency_of_an_ideal_solar_cell_0.5_μm_thick_by_direct_absorption_percent": 0.0}, "ground_state": {"method": "r²SCAN", "program": "dft", "energy_above_hull_meV_per_atom": 38, "magnetic_order": "none"}, "notes_on_the_results": {"notes": ["Every transition is moved up by 1.01 eV, which makes the least direct gap 4.10 eV, as in HSE06. The band gap in HSE06 is 3.69 eV, and without phonons nothing is absorbed between the two.", "The transition across r²SCAN's least direct gap, at Γ, is forbidden or nearly so: its Kane energy 2|p|²/m is under 0.01 eV. The first transition at that point whose mean Kane energy is 1 eV or more lies 0.79 eV higher.", "Direct absorption that is under 1 per μm, but can still matter in a thick piece, begins at the least direct gap of 4.10 eV.", "Some polarisation reaches 1 per μm at 4.87 eV, and at 5.78 eV all of them do, a spread of 0.91 eV. By axis, it is first reached at 4.87 eV across c and 5.78 eV along c.", "Up to 11 eV, the mean ε₂, smoothed, has peaks of 5.9 at 7.6 eV and 4.3 at 10.4 eV.", "Spin–orbit coupling, which is left out, narrows the least direct gap by 0.07 eV, and may move the onsets by as much."]}, "run_times": {"this_property": ["HSE06 single point with band energies (16 atoms, 36 k-points, bands at 4 k-points): 12 s on 16 vCPUs (AMD EPYC).", "r²SCAN single point with independent-particle optics, 2 runs (16 atoms, 72 k-points): 17 s (1 k-point for the optics, 51 empty bands) and 4.8 min (75 empty bands) on 4 vCPUs (AMD EPYC).", "Together these used 24 vCPU-minutes."]}}